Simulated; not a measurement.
{"formula": "InTaF6", "space_group": "P1", "property": "piezoelectric response", "method": {"name": "r²SCAN, from the Berry phases and stresses of strained cells, the Born charges and the vibrations at Γ, at 0 K", "program": "dft", "known_error": "In our tests of r²SCAN on three crystals like wurtzite, d₃₃ was 2 to 20% from the measured one, and a soft crystal's coefficients, or those whose electrons' and atoms' parts largely cancel, can be much further off."}, "notes": ["The coefficients are the independent ones of one domain, in Voigt's notation, with x along a and y in the plane of a and b. e is for a held strain, and d for a free crystal. Both change sign in the inverted crystal.", "The values leave out spin–orbit coupling.", "The remaining notes are on the crystal's structure and ground state.", "The gap of a halide in r²SCAN is typically 25 to 35% too narrow, by our tests.", "With spin–orbit coupling a gap in r²SCAN is usually too narrow, so it needn't be nearer the real one than the gap without."], "caution": "Some of these results are doubtful; see the notes after them.", "structure": {"cell": {"a": 5.101, "b": 5.101, "c": 5.106, "alpha": 95.93, "beta": 95.88, "gamma": 95.68}, "sites": [["In", "1a", 0, 0, 0], ["Ta", "1a", 0.5097, 0.5145, 0.4759], ["F", "1a", 0.1985, 0.3135, 0.5531], ["F", "1a", 0.3128, 0.6034, 0.1644], ["F", "1a", 0.4264, 0.8262, 0.6745], ["F", "1a", 0.597, 0.2031, 0.2762], ["F", "1a", 0.7113, 0.4345, 0.787], ["F", "1a", 0.8211, 0.7119, 0.3859]], "relaxed_in": "r²SCAN", "starting_structure": "a guess, made by putting other elements into another crystal's structure, and relaxing or resizing it with learned potentials"}, "values": {"largest_longitudinal_e_C_per_m2": null, "largest_longitudinal_d_pC_per_N": null, "largest_shear_d_pC_per_N": null, "size_of_hydrostatic_d_pC_per_N": null, "largest_longitudinal_g_mV_m_per_N": null, "largest_thickness_coupling_k2_percent": null, "largest_shear_thickness_coupling_k2_percent": null, "largest_clamped_film_e31f_C_per_m2": null, "largest_harvesting_figure_GPa": null, "e_C_per_m2": null, "d_pC_per_N": null}, "ground_state": {"method": "r²SCAN", "program": "dft", "energy_above_hull_meV_per_atom": 0, "magnetic_order": "none"}, "notes_on_the_results": {"notes": ["No reliable coefficients were found. With the atoms free, the lowest eigenvalue of the elastic constants, which counts a shear's constant twice, is −0.1 GPa. That rests on the vibration at 6 cm⁻¹, a small error in which would change it greatly, so the calculation can't tell whether the crystal is mechanically stable. The lowest eigenvalue belongs to a strain in the proportions ε₁ = −0.2, ε₂ = 0.2, ε₄ = −0.7, ε₅ = 1, ε₆ = −0.3, with x along a and y in the plane of a and b. What the strained cells gave in r²SCAN follows. Those numbers are for a cell that is held in this shape, and don't count as results. Elastic constants, with the atoms free and no field: C₁₁ = 22.6, C₁₂ = 11.6, C₁₃ = 6.8, C₂₂ = 19.2, C₂₃ = 7.6, C₃₃ = 19.1, C₄₄ = 5.4, C₅₅ = 3.9 and C₆₆ = 8.7 GPa, among others. Piezoelectric stress coefficients, with x along a and y in the plane of a and b: e₁₁ = −4.26, e₁₂ = 3.34, e₁₃ = −1.46, e₁₄ = −2.73, e₁₅ = 4.31, e₁₆ = −1.04, e₂₁ = 2.33, e₂₂ = −4.51, e₂₃ = −0.40, e₂₄ = 3.09, e₂₅ = −3.37, e₂₆ = 0.91, e₃₁ = 1.29, e₃₂ = 1.15, e₃₃ = 1.66, e₃₄ = −0.50, e₃₅ = −0.64 and e₃₆ = 0.15 C/m².", "The lowest vibration at Γ, at 6 cm⁻¹, is too near zero to tell whether the crystal would distort."]}, "run_times": {"this_property": ["r²SCAN DFPT Γ-point phonons, permittivity and Born charges with their ground state (8 atoms, 90 k-points, further k-points of its own for the field's response): 32 s on 16 vCPUs (Intel Xeon).", "r²SCAN single point with Berry-phase polarisation, 13 runs (8 atoms, 5×5×5 k-mesh): 10 to 13 s each on 4 vCPUs (AMD EPYC), summing to 2.4 min.", "Together these used 18 vCPU-minutes."]}}